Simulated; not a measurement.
{"series": "Capture at the levels of B_Ge–v_Si in SiGe, ordered as zinc blende (the real alloy is random)", "what_changes": "the charge", "about": "These values are gathered from the members' own records, and the series may have further members that aren't given here. A pair of members is compared in the methods that have both. The methods disagree on it if two put it in opposite orders, each by more than any stated margin, and it's otherwise too close to tell if one is within that margin. Signs are counted likewise. A percentage is null where the mean size is within the margin. Agreement between methods doesn't show that they're right.", "quantities": [{"quantity": "the level above the valence band, in eV", "methods_and_checks": ["DFT, in supercells of 120 to 224 sites, with the screened hybrid HSE06, r²SCAN with 1/ε∞ of exact exchange (DD-r²SCAN), the middle-range hybrid HISS and plain r²SCAN. Each has its own band edges and its own curves, along the line between the two charges' minima. A small v is a vacancy. HSE06's levels passed their lab check, missing 55 measured ones, mostly in Si, Ge and GaN, by 0.13 eV on average (10% of the gap), while HISS's and r²SCAN's failed it. HSE06's differences within a host missed by 0.14 eV, nearly their own mean size, its only three in oxides were about 0.4 eV too shallow, and no gate oxide or silicon nitride was checked."], "members": [{"member": "(+1/0)", "note": "Its own record has further notes. It's outside the gap in r²SCAN.", "DD-r²SCAN": 0.09, "HISS": 0.28, "r²SCAN": -0.03}, {"member": "(0/-1)", "note": "Its own record has further notes.", "HSE06": 0.43, "DD-r²SCAN": 0.38, "HISS": 0.57, "r²SCAN": 0.25}, {"member": "(-1/-2)", "note": "Its own record has further notes.", "HSE06": 0.86, "DD-r²SCAN": 0.86, "HISS": 1.16, "r²SCAN": 0.65}]}, {"quantity": "the mean of the two charges' relaxation energies, in eV", "methods_and_checks": ["DFT, in supercells of 120 to 224 sites, with the screened hybrid HSE06, r²SCAN with 1/ε∞ of exact exchange (DD-r²SCAN), the middle-range hybrid HISS and plain r²SCAN. Each has its own band edges and its own curves, along the line between the two charges' minima. A small v is a vacancy. These missed their lab check: 20 in HSE06, mostly in GaN, were too large by 0.17 eV on average (53% of their mean), as an offset and not a factor, though changes within a host were good to 28%."], "members": [{"member": "(+1/0)", "note": "Its own record has further notes. r²SCAN's rests on an extended curve.", "DD-r²SCAN": 0.1, "r²SCAN": 0.07}, {"member": "(0/-1)", "note": "Its own record has further notes.", "HSE06": 0.14, "DD-r²SCAN": 0.12, "HISS": 0.15, "r²SCAN": 0.07}, {"member": "(-1/-2)", "note": "Its own record has further notes.", "HSE06": 0.16, "HISS": 0.18, "r²SCAN": 0.09}]}, {"quantity": "the classical barrier to capturing an electron, in eV, where the level is in the gap and the curves give one under 2.5", "methods_and_checks": ["DFT, in supercells of 120 to 224 sites, with the screened hybrid HSE06, r²SCAN with 1/ε∞ of exact exchange (DD-r²SCAN), the middle-range hybrid HISS and plain r²SCAN. Each has its own band edges and its own curves, along the line between the two charges' minima. A small v is a vacancy. These missed their lab check: half of 16 in HSE06 were 0.12 to 2.3 eV where the measured activation energy is under 0.09, so a high one doesn't show that the real capture is slow."], "members": [{"member": "(+1/0)", "note": "Its own record has further notes. HSE06's, DD-r²SCAN's and HISS's rest on an extended curve."}, {"member": "(0/-1)", "note": "Its own record has further notes. HSE06's, DD-r²SCAN's, HISS's and r²SCAN's rest on an extended curve."}, {"member": "(-1/-2)", "note": "Its own record has further notes. HSE06's, DD-r²SCAN's and HISS's rest on an extended curve.", "HSE06": 0.01, "DD-r²SCAN": 0.01, "HISS": 0.0}]}, {"quantity": "the classical barrier to capturing a hole, in eV, where the level is in the gap and the curves give one under 2.5", "methods_and_checks": ["DFT, in supercells of 120 to 224 sites, with the screened hybrid HSE06, r²SCAN with 1/ε∞ of exact exchange (DD-r²SCAN), the middle-range hybrid HISS and plain r²SCAN. Each has its own band edges and its own curves, along the line between the two charges' minima. A small v is a vacancy. These missed their lab check: half of 16 in HSE06 were 0.12 to 2.3 eV where the measured activation energy is under 0.09, so a high one doesn't show that the real capture is slow."], "members": [{"member": "(+1/0)", "note": "Its own record has further notes.", "HSE06": 0.0, "DD-r²SCAN": 0.0, "HISS": 0.02}, {"member": "(0/-1)", "note": "Its own record has further notes. HSE06's is 0.2 to 0.4, by where the extension begins. HISS's rests on an extended curve."}, {"member": "(-1/-2)", "note": "Its own record has further notes. HSE06's and DD-r²SCAN's rest on an extended curve."}]}]}